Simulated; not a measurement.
{"formula": "C2H5N3S2", "space_group": "P2_1", "property": "band gap", "method": {"name": "HSE06, without phonons or spin–orbit coupling, but for the values that name the coupling", "program": "dft", "known_error": ""}, "notes": ["HSE06's band edges were sought on its k-mesh, at points where the ground state's bands lie at or near their edges, and where its own levels pointed to a narrower gap. So a place that symmetry doesn't fix is usually taken from those bands, and is only rough.", "Coordinates of k are in the reciprocal axes of the conventional cell."], "caution": "The crystal's structure or ground state is in some doubt; see the notes after the results.", "structure": {"cell": {"a": 4.18, "b": 10.269, "c": 12.738, "beta": 108.19}, "sites": [["C", "2a", 0.0447, 0, 0.152], ["C", "2a", 0.1208, 0.5314, 0.6765], ["C", "2a", 0.3969, 0.4867, 0.3392], ["C", "2a", 0.4363, 0.9657, 0.8336], ["H", "2a", -0.0029, 0.6614, 0.9443], ["H", "2a", 0.1619, 0.0247, 1.0091], ["H", "2a", 0.1514, 0.8357, 0.242], ["H", "2a", 0.1262, 0.3328, 0.3711], ["H", "2a", 0.213, 0.6501, 0.8112], ["H", "2a", 0.2162, 0.4548, 0.469], ["H", "2a", 0.2867, 0.8404, 0.1229], ["H", "2a", 0.3611, 0.1522, 0.676], ["H", "2a", 0.386, 0.3282, 0.2466], ["H", "2a", 0.4929, 0.6412, 0.4409], ["N", "2a", 0.066, 0.0662, 0.0654], ["N", "2a", 0.1098, 0.5614, 0.7817], ["N", "2a", 0.1644, 0.8809, 0.1719], ["N", "2a", 0.2353, 0.4206, 0.3962], ["N", "2a", 0.4305, 0.4257, 0.2478], ["N", "2a", 0.5229, 0.6027, 0.3714], ["S", "2a", 0.0133, 0.8886, 0.3859], ["S", "2a", 0.2798, 0.6539, 0.6173], ["S", "2a", 0.3138, 0.1196, 0.8439], ["S", "2a", 0.4169, 0.843, 0.9222]], "relaxed_in": "r²SCAN+rVV10", "starting_structure": "a calculated one from the Materials Project"}, "values": {"band_gap_eV": 3.18, "gap_type": "indirect", "valence_top_at": "Γ", "conduction_bottom_at": "near k = (0.31, 0, −0.66)", "least_direct_gap_eV": 3.24, "least_direct_gap_at": "near k = (0.07, 0, 0.39)", "band_gap_with_spin_orbit_eV": 3.18}, "ground_state": {"method": "r²SCAN+rVV10", "program": "dft", "energy_above_hull_meV_per_atom": 71, "band_gap_eV": 2.39, "magnetic_order": "none"}, "notes_on_the_results": {"notes": ["Spin–orbit coupling doesn't change the gap in r²SCAN on this structure, and so is taken not to change HSE06's.", "The remaining notes are on the crystal's structure and ground state.", "Learned potentials relaxed some other structures of this formula and put them higher, and DFT didn't calculate them, so one may still be lower."]}, "run_times": {"this_property": ["HSE06 single point with band energies (48 atoms, 24 k-points, bands at 7 k-points): 44 s on 32 vCPUs (Intel Xeon).", "r²SCAN single point, 2 runs (48 atoms): 15 s (20 k-points) and 38 s (84 k-points) on 16 vCPUs (Intel Xeon).", "r²SCAN single point with band energies, 2 runs (48 atoms, 20 k-points): 19 s (bands at 40 k-points) and 39 s (bands at 60 k-points) on 16 vCPUs (Intel Xeon).", "r²SCAN+SOC single point with band energies (48 atoms, 20 k-points, with a search for the band edges over many further k-points): 1.9 min on 16 vCPUs (Intel Xeon).", "Together these used 83 vCPU-minutes.", "Of these, the runs added for a study of the band edges with spin–orbit coupling (methods run: r²SCAN, r²SCAN+SOC) used 60 vCPU-minutes.", "A calculation may also rest on runs that weren't added for it."]}}